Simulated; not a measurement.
{"formula": "Sr2YRh4Sb3", "space_group": "P-4m2", "property": "electric field gradients and quadrupole couplings", "method": {"name": "r²SCAN", "program": "dft", "known_error": "In our tests on 74 crystals, 83 quadrupole couplings of various elements lay typically 10% from the measured ones, and within 25% four times in five, though small ones can be far off."}, "notes": ["The gradients are for atoms at rest. Vzz is the tensor's principal value of largest size. A coupling is the size of eQVzz/h, for the isotope's tabulated quadrupole moment Q (Stone, IAEA, INDC(NDS)-0833, 2021). A site's number counts its element's sites in the structure's order.", "Spin–orbit coupling is left out, which can move the gradients at and beside Sb. In our tests it moved some heavy elements' by next to nothing, and Bi's in Bi₂Se₃ by over half."], "caution": "Some of these results are doubtful; see the notes after them.", "structure": {"cell": {"a": 4.454, "c": 11.329}, "sites": [["Sr", "2g", 0, 0.5, 0.2639], ["Y", "1a", 0, 0, 0], ["Rh", "1c", 0.5, 0.5, 0.5], ["Rh", "1d", 0, 0, 0.5], ["Rh", "2g", 0, 0.5, 0.8559], ["Sb", "1b", 0.5, 0.5, 0], ["Sb", "2g", 0, 0.5, 0.6269]], "relaxed_in": "r²SCAN", "starting_structure": "a calculated one from the Alexandria database"}, "values": {"sites": {"Sr": {"Vzz_1e21_V_per_m2": 2.73, "asymmetry": 0.12, "isotope": "87Sr", "quadrupole_coupling_size_MHz": 20.2, "highest_NQR_line_MHz": 3.36}, "Y": {"Vzz_1e21_V_per_m2": 8.74, "asymmetry": 0.0}, "Rh1": {"Vzz_1e21_V_per_m2": -2.44, "asymmetry": 0.0}, "Rh2": {"Vzz_1e21_V_per_m2": -0.81, "asymmetry": 0.0}, "Rh3": {"Vzz_1e21_V_per_m2": 16.7, "asymmetry": 0.35}, "Sb1": {"Vzz_1e21_V_per_m2": 9.68, "asymmetry": 0.0, "Vzz_axis": "along c", "isotope": "121Sb", "quadrupole_coupling_size_MHz": 127, "highest_NQR_line_MHz": 38.1}, "Sb2": {"Vzz_1e21_V_per_m2": -7.56, "asymmetry": 0.4, "Vzz_axis": "along c (towards a neighbouring Rh)", "isotope": "121Sb", "quadrupole_coupling_size_MHz": 99.3, "highest_NQR_line_MHz": 28.9}}}, "ground_state": {"method": "r²SCAN", "program": "dft", "energy_above_hull_meV_per_atom": 18, "magnetic_order": "none"}, "notes_on_the_results": {"notes": ["By Löwdin's projections, Sb1's p orbital along the axis of Vzz holds 1.17 electrons, and the two across it 1.22 each on average; Sb2's p orbital along the axis of Vzz holds 1.15 electrons, and the two across it 1.13 each on average. These counts move charge from anions to cations, so they compare only between sites with like neighbours, and to about 0.03 electron. In our tests an imbalance of under 0.2 electron followed the gradient poorly.", "At Sr, Y, Rh1, Rh2 and Rh3, a coarser mesh of k-points may change the gradient by up to a quarter, or by 0.04 × 10²¹ V/m² where it is small."]}, "run_times": {"this_property": ["r²SCAN single point with electric field gradients (10 atoms, 1,620 k-points): 30 s on 16 vCPUs (AMD EPYC).", "r²SCAN single point with electric field gradients (10 atoms, 784 k-points): 55 s on 4 vCPUs (AMD EPYC).", "r²SCAN single point (10 atoms, 384 k-points): 42 s on 4 vCPUs (AMD EPYC).", "Together these used 14 vCPU-minutes."]}}